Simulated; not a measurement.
{"formula": "HfPd5Au6", "space_group": "Immm", "property": "plasma frequency and Fermi velocity", "method": {"name": "r²SCAN", "program": "The DFT code and BoltzTraP2 26.3.1", "known_error": "In our tests on 28 metals, its plasma frequencies missed the measured ones by 13% in the median and were mostly too high, most of all in the magnets Fe and FeSn, at 1.7 and 2.6 times the measured."}, "notes": ["BoltzTraP2 interpolated the bands from 1272 irreducible k-points. The sums over the Fermi surface are at 300 K, without spin–orbit coupling. The plasma frequency is Drude's, unscreened. All electrons are taken to have one mean free path λ, which isn't calculated. Correlations that make electrons heavier are left out."], "structure": {"cell": {"a": 4.042, "b": 8.015, "c": 12.223}, "sites": [["Hf", "2a", 0, 0, 0], ["Pd", "2d", 0.5, 0, 0.5], ["Pd", "4i", 0, 0, 0.3317], ["Pd", "4j", 0.5, 0, 0.1576], ["Au", "4h", 0, 0.242, 0.5], ["Au", "8l", 0, 0.2522, 0.1674]], "relaxed_in": "r²SCAN", "starting_structure": "a calculated one from the Alexandria database"}, "values": {"plasma_frequency_eV": 4.3, "rms_fermi_velocity_1e5_m_per_s": 5.44, "resistivity_times_mean_free_path_1e-16_ohm_m2": 15.6, "lowest_plasma_frequency_eV": 4.17, "highest_plasma_frequency_eV": 4.51, "resistivity_times_mean_free_path_along_best_axis_1e-16_ohm_m2": 14.2, "resistivity_times_mean_free_path_along_worst_axis_1e-16_ohm_m2": 16.8}, "ground_state": {"method": "r²SCAN", "program": "dft", "energy_above_hull_meV_per_atom": 57, "magnetic_order": "none"}, "notes_on_the_results": {"notes": ["The plasma frequency is 4.51 eV along a, 4.20 along b and 4.17 along c, with a root mean square of 4.30. On their own k-mesh, these sums have 0.39 states per eV and atom at the Fermi level.", "The resistivity times λ is 14.2 × 10⁻¹⁶ Ω m² along a, 15.9 along c and 16.8 along b, with a harmonic mean of 15.6."]}, "run_times": {"this_property": ["r²SCAN single point with band energies, 8 runs (12 atoms, 288 k-points): from 16 s (bands at 76 k-points) to 68 s (bands at 457 k-points) on 16 vCPUs (Intel Xeon), summing to 5.7 min.", "BoltzTraP2, band interpolation and Boltzmann transport, 4 runs (12 atoms, 6 bands): from 4 s (76 irreducible k-points) to 9 s (1,272 irreducible k-points) on 4 vCPUs (AMD EPYC), summing to 23 s.", "Together these used 92 vCPU-minutes."]}}